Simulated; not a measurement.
{"formula": "Ca3U2PuN6", "space_group": "C2/m", "property": "electric field gradients and quadrupole couplings", "method": {"name": "r²SCAN", "program": "dft", "known_error": "In our tests on 74 crystals, none a known magnet or with a U, 83 quadrupole couplings lay typically 10% from the measured ones, but small ones can be far off, and in four salts with nearly degenerate d orbitals Fe's Mössbauer splittings were mostly 1.6 to 3 times too large."}, "notes": ["The gradients are for atoms at rest. Vzz is the tensor's principal value of largest size. A coupling is the size of eQVzz/h, for the isotope's tabulated quadrupole moment Q (Stone, IAEA, INDC(NDS)-0833, 2021). A site's number counts its element's sites in the structure's order.", "Spin–orbit coupling is left out, which can move the gradients at and beside U and Pu. In our tests it moved some heavy elements' by next to nothing, and Bi's in Bi₂Se₃ by over half.", "The gradients are those of the magnetic state, whose order, uneven filling of the orbitals or slight distortion can give a site a gradient or an asymmetry that the structure's symmetry forbids. Where it makes a site's atoms differ, the largest is given. An NQR line leaves out the hyperfine field of that order, which would split it.", "The remaining notes are on the crystal's structure and ground state.", "A partly filled 5f shell has several states in r²SCAN, and a calculation can end in one that is up to 0.1 eV per atom above the lowest, with another gap and another ranking of the magnetic orders. In our tests, r²SCAN's volumes for metals with moments on uranium, plutonium or americium ran from 6% too small to 15% too large. In our tests against measurement, r²SCAN bound U₂N₃ too strongly, by 0.12 to 0.15 eV per atom, though it had UN's formation energy right.", "The ground state's moments on uranium and plutonium are the spins alone, without the orbital moments that spin–orbit coupling brings. The real moments on uranium and plutonium, and their order, may be quite different, and in many such metals they vanish.", "r²SCAN can give a metal moments that are too large, or that the real one lacks, and can choose the wrong order."], "caution": "Some of these results are doubtful; see the notes after them.", "values": {"sites": {"Ca1": {"Vzz_1e21_V_per_m2": 2.46, "asymmetry": 0.41, "isotope": "43Ca", "quadrupole_coupling_size_MHz": 2.43, "highest_NQR_line_MHz": 0.511}, "Ca2": {"Vzz_1e21_V_per_m2": -1.32, "asymmetry": 0.65, "isotope": "43Ca", "quadrupole_coupling_size_MHz": 1.3, "highest_NQR_line_MHz": 0.266}, "U": {"Vzz_1e21_V_per_m2": null}, "Pu": {"Vzz_1e21_V_per_m2": null}, "N1": {"Vzz_1e21_V_per_m2": 0.74, "asymmetry": 0.13, "Vzz_axis": "at 56° to its shortest bond (to U)", "isotope": "14N", "quadrupole_coupling_size_MHz": 0.366, "highest_NQR_line_MHz": 0.287}, "N2": {"Vzz_1e21_V_per_m2": 0.99, "asymmetry": 0.52, "Vzz_axis": "at 65° to its shortest bond (to U)", "isotope": "14N", "quadrupole_coupling_size_MHz": 0.49, "highest_NQR_line_MHz": 0.431}, "N3": {"Vzz_1e21_V_per_m2": -0.7, "asymmetry": 0.89, "Vzz_axis": "at 25° to its shortest bond (to U)", "isotope": "14N", "quadrupole_coupling_size_MHz": 0.345, "highest_NQR_line_MHz": 0.335}}}, "structure": {"cell": {"a": 15.158, "b": 3.524, "c": 7.025, "beta": 102.64}, "sites": [["Ca", "2a", 0, 0, 0], ["Ca", "4i", 0.3337, 0, 0.6656], ["U", "4i", 0.3342, 0, 0.1694], ["Pu", "2c", 0, 0, 0.5], ["N", "4i", 0.164, 0, 0.6078], ["N", "4i", 0.1769, 0, 0.0652], ["N", "4i", 0.4864, 0, 0.2512]], "relaxed_in": "r²SCAN", "starting_structure": "a calculated one from the Alexandria database"}, "ground_state": {"method": "r²SCAN", "program": "dft", "energy_above_hull_meV_per_atom": 44, "magnetic_order": "ferromagnetic"}, "notes_on_the_results": {"notes": ["In 10²¹ V/m², Vzz comes out as +31.8 (asymmetry 0.02) at U and +31.6 (asymmetry 0.57) at Pu. That isn't given as a value, since the f shell may be partly filled, and this calculation can't be relied on for which of its orbitals are filled.", "By Löwdin's projections, N1's p orbital along the axis of Vzz holds 1.36 electrons, and the two across it 1.37 each on average; N2's p orbital along the axis of Vzz holds 1.36 electrons, and the two across it 1.37 each on average; N3's p orbital along the axis of Vzz holds 1.37 electrons, and the two across it 1.37 each on average. These counts move charge from anions to cations, so they compare only between sites with like neighbours, and to about 0.03 electron. In our tests an imbalance of under 0.2 electron followed the gradient poorly.", "At Ca1 and Ca2, a coarser mesh of k-points may change the gradient by up to a quarter, or by 0.04 × 10²¹ V/m² where it is small.", "Where the asymmetry is near 1, Vzz's sign and axis say little.", "The remaining notes are on the crystal's structure and ground state.", "DFT can miss strong correlation in the 5f bands of uranium and plutonium, so the real states at the Fermi level may be quite different.", "Spin–orbit coupling takes the ground state's density of states at the Fermi level from 0.36 to 0.49 per eV per atom."]}, "run_times": {"this_property": ["r²SCAN single point with electric field gradients, 2 runs (12 atoms, spin-polarised): 2.2 min (576 k-points) and 3.5 min (972 k-points) on 16 vCPUs (Intel Xeon).", "r²SCAN single point (12 atoms, 576 k-points, spin-polarised): 2.7 min on 16 vCPUs (Intel Xeon).", "Together these used 2.2 vCPU-hours."]}}